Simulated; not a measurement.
{"stack_from_the_bottom_up": "Mo(110) | RuAl(110)", "subject": "The electrical resistance and the adhesion of a clean, sharp join of two conductors, as at the floor of a via in a chip's wiring.", "series": ["Sharp joins of Mo and RuAl (what changes is their faces or their orientation, and with those the strains of the match)", "Sharp joins with Mo(110) (what changes is the other conductor, and with it the match of the lattices)", "Sharp joins with RuAl(110) (what changes is the other conductor, and with it the match of the lattices)"], "method": {"structure": "Plane-wave PAW r²SCAN in our DFT code, at 0 K, with a smooth cutoff centred on 450 eV and no spin–orbit coupling. The slab has 40 atoms and 27 Å², with vacuum beyond it and a dipole correction. Its crystals share one plane lattice, at which each bulk was relaxed along the normal. Each lead's outer planes keep that bulk's spacing, and the upper ones move as one block. The rest was relaxed with 30 k-points in the plane and 0.2 eV of Gaussian smearing, without spin.", "search": "The learned potentials PET-MAD-XS and PET-MAD proposed forms, in 360 relaxations and short anneals. Those varied each crystal's translation and twin, and the number of each lead's atoms at its face (by whole formula units), which come from or go to its bulk. 2 of 2 independent searches ended within 0.01 J/m² of PET-MAD's lowest. r²SCAN relaxed 1 form, and the lowest that kept both leads' crystals whole is given. The faces, their terminations and orientation, and the repeat were chosen, and not searched. The interfaces were kept sharp, so mixing and reaction weren't tried.", "resistance": "Landauer transmission at zero bias between two semi-infinite perfect crystals, from plane-wave PAW DFT in our DFT code, in r²SCAN, PBEsol and LAK (the meta-GGA of Lebeda, Aschebrock and Kümmel), all on one structure. The junction's potential comes from a slab of 80 atoms, with about 15 Å or more of each crystal, k-points that span 38 Å or more, a Gaussian smearing of 0.1 eV and no search for lower electronic states. Each crystal's potential comes from a bulk run of its own. The plane waves fade out smoothly around 450 eV in r²SCAN, 360 eV in PBEsol and 570 eV in LAK. The conductance per area, G, is averaged over the electrons' energies at 300 K, with the atoms at rest, and is summed over 164 inequivalent k-points in r²SCAN, on a fixed mesh of 18×18. With G₁ and G₂ the perfect crystals' ballistic conductances, the specific resistance is 1/G − (1/G₁ + 1/G₂)/2, a formula that takes the arriving electrons' directions to be randomised. 1 fΩ m² is 10⁻¹⁵ Ω m².", "adhesion": "The work of adhesion parts two materials. A bare lead is left with a perfect, pure face, for which any atoms come from or go to its bulk. Each half keeps the stack's plane lattice, and was shaken and relaxed by r²SCAN, with no search for reconstructions. The energies are single points with 64 k-points and 0.15 eV of smearing, extrapolated to none, each with a search for lower electronic states, which tries other magnetic orders in r²SCAN only. PBEsol and RPBE use r²SCAN's structures, scaled evenly to their own mean volume of the two leads."}, "checks_and_errors": {"resistance": "This method missed its lab check. On sharp joins of 27 pairs of elemental metals, the main method differed from the resistances measured in cold, mostly sputtered multilayers by a factor of 1.8 on average, with 16 too high, and several off by over threefold. A magnet counted by a quarter of the sum of its two spins' resistances. Without the 4 pairs that mix most in those samples the mean factor was 1.6. Where two pairs' measurements differ by over 75%, it ordered them rightly 83% of the time. Through a layer of h-BN it was many orders of magnitude under the one measurement, whose transferred sheet may not have been in clean contact. We found no usable measurement for a conducting liner, a residue or a compound's join. As a second code, SIESTA with TBtrans repeated 88 of our smaller junctions in PBEsol, on the same structures and by the same formula. Of those, 53 had a liner or residue, and 81 were drawn at random. It gave no result on 2 more. It hadn't finished 2 more. Our DFT code's whole resistance differed from SIESTA's by a median 1.9%, and by at most 17%.", "adhesion": "Works of adhesion missed our lab check, on 12 similar pairs, nearly all with Cu. Clean cells at 0 K differed from the measurements, most of which were made hot, by 99% of their size on average (10 too high).", "our_tests_of_these_stacks": "In 12 stacks, longer leads with refined k-points moved the resistance by under 4%, but by 9% through graphene. In eight, denser k-points moved the work by under 1%. Relaxing 4 Å more of each lead moved the work by up to 3%, and the resistance by up to 4% in six joins and by 5, 9 and 21% through three crystalline films. In 12 joins drawn at random, a search of twice the effort from another seed found a form over 0.01 J/m² lower once, by 0.02 J/m². Another orientation can change both values far more. ", "limits": "A real join is often rough, mixed or contaminated. A small repeat has no widely spaced misfit dislocations, and fixes the crystals' orientation and strain."}, "layers_in_r²SCAN": {"lower Mo": {"crystal": "bcc", "surface_cells": 4, "principal_strains_in_the_plane_percent": [-2.7, -2.7], "strain_along_the_normal_percent": 2.4}, "upper RuAl": {"crystal": "CsCl type", "surface_cells": 2, "principal_strains_in_the_plane_percent": [2.8, 2.8], "strain_along_the_normal_percent": -1.9, "least_angle_between_its_closest_rows_and_those_of_the_crystal_below_deg": 0}, "atoms_added_to_the_lower_and_the_upper_lead's_perfect_face": [0, 0]}, "resistance": {"by_method": {"r²SCAN": {"specific_resistance_fOhm_m2": 2.75, "conductance_per_fOhm_m2": 0.2828, "perfect_crystal's_ballistic_conductance_per_fOhm_m2": {"lower Mo": 1.24, "upper RuAl": 1.3}, "percent_of_channels_reflected": {"lower Mo": 77.2, "upper RuAl": 78.3}, "percent_that_must_reflect_for_want_of_a_channel_at_the_same_wavevector_of_this_cell": {"lower Mo": 18.0, "upper RuAl": 22.0}, "change_in_the_resistance_on_every_other_k_point_percent": 1.5}, "PBEsol": {"specific_resistance_fOhm_m2": 2.62, "conductance_per_fOhm_m2": 0.2944, "perfect_crystal's_ballistic_conductance_per_fOhm_m2": {"lower Mo": 1.27, "upper RuAl": 1.3}, "percent_of_channels_reflected": {"lower Mo": 76.8, "upper RuAl": 77.4}, "percent_that_must_reflect_for_want_of_a_channel_at_the_same_wavevector_of_this_cell": {"lower Mo": 19.0, "upper RuAl": 21.0}, "change_in_the_resistance_on_every_other_k_point_percent": 3.6}, "LAK": {"specific_resistance_fOhm_m2": 2.98, "conductance_per_fOhm_m2": 0.264, "perfect_crystal's_ballistic_conductance_per_fOhm_m2": {"lower Mo": 1.2, "upper RuAl": 1.29}, "percent_of_channels_reflected": {"lower Mo": 77.9, "upper RuAl": 79.6}, "percent_that_must_reflect_for_want_of_a_channel_at_the_same_wavevector_of_this_cell": {"lower Mo": 18.0, "upper RuAl": 24.0}, "change_in_the_resistance_on_every_other_k_point_percent": 0.7}}, "range_across_methods_as_percent_of_their_mean": 13.2, "what_it_adds_to_a_via_of_10_by_10_nm_in_r²SCAN_ohm": 27.5, "specific_resistance_if_the_join_scattered_every_electron_at_random_from_r²SCAN's_leads_fOhm_m2": 0.787}, "adhesion": {"lower Mo | upper RuAl": {"work_of_adhesion_J_m2": {"r²SCAN": 5.54, "PBEsol": 5.69, "RPBE": 4.74}, "work_functions_of_the_parted_faces_in_r²SCAN_eV": {"lower half": 4.74, "upper half": 4.72}}}, "with_copper_for_comparison": {"Cu(111) | Mo(110)": {"specific_resistance_fOhm_m2": {"r²SCAN": 1.46, "PBEsol": 1.39, "LAK": 1.53}, "work_of_adhesion_J_m2": {"r²SCAN": 3.58, "PBEsol": 3.82, "RPBE": 2.85}}, "Cu(111) | RuAl(110)": {"specific_resistance_fOhm_m2": {"r²SCAN": 1.05, "PBEsol": 1.0, "LDA": 0.997}, "work_of_adhesion_J_m2": {"r²SCAN": 3.15, "PBEsol": 3.33, "RPBE": 2.43}, "notes": ["r²SCAN's resistance is with spin, and with moments of up to 0.3 μB at or near the join. Without spin the same structure has 1.02 fΩ m² (4% less). PBEsol and LDA lost those moments, which may be an artefact of r²SCAN, so the value without spin is the one to compare across methods."]}}, "bonds_and_charges_in_r²SCAN": {"lower Mo | upper RuAl": {"spacing_of_the_two_first_layers_A": 2.2, "their_ranges_of_heights_A": [0.11, 0.12], "pairs_of_the_two_materials": {"Mo-Al": {"shortest_A": 2.78, "within_3.19_A": {"per_nm2": 30.1, "mean_A": 2.94}}, "Mo-Ru": {"shortest_A": 2.59, "within_3.48_A": {"per_nm2": 30.1, "mean_A": 2.84}}}, "atoms_at_the_interface": {"lower Mo": {"Mo": {"atoms": 4, "mean_bader_charge_e": 0.03, "mean_hirshfeld_moment_muB": 0.0}}, "upper RuAl": {"Ru": {"atoms": 2, "mean_bader_charge_e": -1.73, "mean_hirshfeld_moment_muB": 0.0}, "Al": {"atoms": 2, "mean_bader_charge_e": 1.89, "mean_hirshfeld_moment_muB": 0.0}}}}, "the leads' deeper relaxed planes": {"lower Mo": {"Mo": {"atoms": 8, "mean_bader_charge_e": 0.02, "mean_hirshfeld_moment_muB": 0.0}}, "upper RuAl": {"Ru": {"atoms": 4, "mean_bader_charge_e": -2.17, "mean_hirshfeld_moment_muB": 0.05}, "Al": {"atoms": 4, "mean_bader_charge_e": 2.03, "mean_hirshfeld_moment_muB": 0.0}}}, "net_bader_charge_e_per_nm2": {"lower Mo": 0.7, "upper RuAl": -0.7}}, "notes": ["r²SCAN found moments of up to 0.5 μB in the stack and 0.5 μB in the upper half, counting the slab's far faces. The other methods' single points lost them, so those moments may be an artefact of r²SCAN."], "structure": {"about": "The relaxed slab. Its first 8 atoms and its next 8 are perfect crystal, which the lower and the upper lead continue.", "cell_A": [[5.312, 0.0, 0.0], [-1.7707, 5.0082, 0.0], [0.0, 0.0, 33.0]], "atoms_A": [["Mo", 0.0, 0.0, 8.781], ["Mo", -0.885, 2.504, 8.781], ["Mo", 2.656, 0.0, 8.781], ["Mo", 1.771, 2.504, 8.781], ["Mo", 0.885, 1.252, 6.5], ["Mo", 0.0, 3.756, 6.5], ["Mo", 3.541, 1.252, 6.5], ["Mo", 2.656, 3.756, 6.5], ["Ru", 0.886, 1.252, 24.045], ["Ru", 2.657, 3.756, 24.045], ["Al", 0.001, 3.756, 24.045], ["Al", 3.542, 1.252, 24.045], ["Ru", 2.657, 0.0, 26.113], ["Ru", -0.885, 2.504, 26.113], ["Al", 1.771, 2.504, 26.113], ["Al", 0.001, 0.0, 26.113], ["Mo", 0.886, 1.252, 15.564], ["Mo", 0.001, 3.756, 15.676], ["Mo", 3.542, 1.252, 15.676], ["Mo", 2.657, 3.756, 15.564], ["Mo", 1.771, 2.504, 13.365], ["Mo", 2.656, 0.0, 13.318], ["Mo", -0.885, 2.504, 13.318], ["Mo", 0.0, 0.0, 13.365], ["Mo", 2.656, 3.756, 11.04], ["Mo", 3.542, 1.252, 11.083], ["Mo", 0.0, 3.756, 11.083], ["Mo", 0.886, 1.252, 11.04], ["Ru", 2.657, 0.0, 17.76], ["Ru", -0.885, 2.504, 17.76], ["Al", 1.771, 2.504, 17.881], ["Al", 0.001, 0.0, 17.881], ["Ru", 2.657, 3.756, 19.896], ["Ru", 0.886, 1.252, 19.896], ["Al", 3.542, 1.252, 19.947], ["Al", 0.001, 3.756, 19.947], ["Ru", -0.885, 2.504, 21.999], ["Ru", 2.657, 0.0, 21.999], ["Al", 0.001, 0.0, 21.977], ["Al", 1.771, 2.504, 21.977]]}, "run_times": ["r²SCAN relaxation of a bulk crystal, in our DFT code (1 atoms): 4 s on 8 vCPUs (AMD EPYC).", "r²SCAN relaxation of a bulk crystal, in our DFT code (2 atoms): 8 s on 16 vCPUs (AMD EPYC).", "r²SCAN relaxation of the bulk crystals on their common plane lattice, in our DFT code (2 atoms): 33 s on 16 vCPUs (AMD EPYC).", "search for the stack's forms with the learned potentials PET-MAD-XS and PET-MAD, 2 runs (40 atoms): 154 to 196 s each on 16 vCPUs (AMD EPYC).", "r²SCAN relaxation of the stack, in our DFT code (40 atoms): 99 s on 16 vCPUs (AMD EPYC).", "r²SCAN single point, in our DFT code (40 atoms): 43 s on one H200.", "r²SCAN relaxation of one of the parted halves, in our DFT code, 3 runs (20 atoms): 23 to 46 s each on 16 vCPUs (AMD EPYC).", "r²SCAN single point, in our DFT code, 3 runs (20 atoms): 160 to 208 s each on 16 vCPUs (AMD EPYC).", "PBEsol relaxation of a bulk crystal, in our DFT code (1 atoms): 6 s on 8 vCPUs (AMD EPYC).", "PBEsol relaxation of a bulk crystal, in our DFT code (2 atoms): 9 s on 16 vCPUs (AMD EPYC).", "PBEsol single point, in our DFT code, 2 runs (20 atoms): 37 to 122 s each on 16 vCPUs (AMD EPYC).", "RPBE relaxation of a bulk crystal, in our DFT code (1 atoms): 6 s on 8 vCPUs (AMD EPYC).", "RPBE relaxation of a bulk crystal, in our DFT code (2 atoms): 11 s on 16 vCPUs (AMD EPYC).", "RPBE single point, in our DFT code, 2 runs (20 atoms): 58 to 98 s each on 16 vCPUs (AMD EPYC).", "PBEsol single point, in our DFT code (40 atoms): 27 s on one H200.", "RPBE single point, in our DFT code (40 atoms): 13 s on one H200.", "r²SCAN transmission in our DFT code (80 atoms): 41 s on one H200.", "PBEsol transmission in our DFT code (80 atoms): 36 s on one H200.", "LAK transmission in our DFT code (80 atoms): 43 s on one H200."]}